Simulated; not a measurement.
{"formula": "Pb5TeO8", "space_group": "P2_1/c", "property": "electric field gradients and quadrupole couplings", "method": {"name": "r²SCAN", "program": "dft", "known_error": "In our tests on 74 crystals, 83 quadrupole couplings of various elements lay typically 10% from the measured ones, and within 25% four times in five, though small ones can be far off."}, "notes": ["The gradients are for atoms at rest. Vzz is the tensor's principal value of largest size. A coupling is the size of eQVzz/h, for the isotope's tabulated quadrupole moment Q (Stone, IAEA, INDC(NDS)-0833, 2021). A site's number counts its element's sites in the structure's order.", "Spin–orbit coupling is left out, which can move the gradients at and beside Pb and Te. In our tests it moved some heavy elements' by next to nothing, and Bi's in Bi₂Se₃ by over half.", "The remaining notes are on the crystal's structure and ground state.", "The gap in r²SCAN is typically 20 to 30% too narrow, by our tests.", "With spin–orbit coupling a gap in r²SCAN is usually too narrow, so it needn't be nearer the real one than the gap without."], "caution": "Some of these results are doubtful; see the notes after them.", "values": {"sites": {"Pb1": {"Vzz_1e21_V_per_m2": -37.8, "asymmetry": 0.16}, "Pb2": {"Vzz_1e21_V_per_m2": -39.9, "asymmetry": 0.59}, "Pb3": {"Vzz_1e21_V_per_m2": -37.3, "asymmetry": 0.93}, "Pb4": {"Vzz_1e21_V_per_m2": -29.6, "asymmetry": 0.06}, "Pb5": {"Vzz_1e21_V_per_m2": -34.7, "asymmetry": 0.24}, "Te": {"Vzz_1e21_V_per_m2": 7.06, "asymmetry": 0.58}, "O1": {"Vzz_1e21_V_per_m2": -4.08, "asymmetry": 0.92, "Vzz_axis": "at 71° to its shortest bond (to Pb)", "isotope": "17O", "quadrupole_coupling_size_MHz": 2.53, "highest_NQR_line_MHz": 0.678}, "O2": {"Vzz_1e21_V_per_m2": 11.5, "asymmetry": 0.19, "Vzz_axis": "towards a neighbouring Te", "isotope": "17O", "quadrupole_coupling_size_MHz": 7.11, "highest_NQR_line_MHz": 2.12}, "O3": {"Vzz_1e21_V_per_m2": 9.31, "asymmetry": 0.38, "Vzz_axis": "towards a neighbouring Te", "isotope": "17O", "quadrupole_coupling_size_MHz": 5.76, "highest_NQR_line_MHz": 1.68}, "O4": {"Vzz_1e21_V_per_m2": 1.23, "asymmetry": 0.82, "Vzz_axis": "towards a neighbouring Pb", "isotope": "17O", "quadrupole_coupling_size_MHz": 0.764, "highest_NQR_line_MHz": 0.208}, "O5": {"Vzz_1e21_V_per_m2": 8.97, "asymmetry": 0.46, "Vzz_axis": "towards a neighbouring Te", "isotope": "17O", "quadrupole_coupling_size_MHz": 5.56, "highest_NQR_line_MHz": 1.6}, "O6": {"Vzz_1e21_V_per_m2": 8.23, "asymmetry": 0.69, "Vzz_axis": "towards a neighbouring Te", "isotope": "17O", "quadrupole_coupling_size_MHz": 5.09, "highest_NQR_line_MHz": 1.42}, "O7": {"Vzz_1e21_V_per_m2": 9.13, "asymmetry": 0.33, "Vzz_axis": "towards a neighbouring Te", "isotope": "17O", "quadrupole_coupling_size_MHz": 5.65, "highest_NQR_line_MHz": 1.66}, "O8": {"Vzz_1e21_V_per_m2": 11.4, "asymmetry": 0.27, "Vzz_axis": "towards a neighbouring Te", "isotope": "17O", "quadrupole_coupling_size_MHz": 7.06, "highest_NQR_line_MHz": 2.09}}}, "structure": {"cell": {"a": 7.499, "b": 12.119, "c": 13.005, "beta": 124.24}, "sites": [["Pb", "4e", 0.09, 0.129, 0.2576], ["Pb", "4e", 0.2139, 0.1568, 0.5789], ["Pb", "4e", 0.2328, 0.6179, 0.6251], ["Pb", "4e", 0.2826, 0.1062, 0.9014], ["Pb", "4e", 0.3251, 0.6201, 0.9568], ["Te", "4e", 0.424, 0.6125, 0.2805], ["O", "4e", 0.0831, 0.5488, 0.7172], ["O", "4e", 0.1258, 0.6206, 0.1517], ["O", "4e", 0.2758, 0.0872, 0.0786], ["O", "4e", 0.3274, 0.0753, 0.4712], ["O", "4e", 0.3443, 0.5754, 0.3978], ["O", "4e", 0.4257, 0.0462, 0.75], ["O", "4e", 0.4403, 0.733, 0.8257], ["O", "4e", 0.4806, 0.1491, 0.3229]], "relaxed_in": "r²SCAN", "starting_structure": "a calculated one from the Materials Project"}, "ground_state": {"method": "r²SCAN", "program": "dft", "energy_above_hull_meV_per_atom": 0, "magnetic_order": "none"}, "notes_on_the_results": {"notes": ["By Löwdin's projections, O2's p orbital along the axis of Vzz holds 1.47 electrons, and the two across it 1.79 each on average; O3's p orbital along the axis of Vzz holds 1.51 electrons, and the two across it 1.75 each on average; O8's p orbital along the axis of Vzz holds 1.48 electrons, and the two across it 1.79 each on average. These counts move charge from anions to cations, so they compare only between sites with like neighbours, and to about 0.03 electron. In our tests such counts followed large changes of a gradient, but not always those of about 10%.", "We haven't compared a gradient at Pb1, Pb2, Pb3, Pb4 and Pb5 with measurement, so the known error doesn't cover it.", "Where the asymmetry is near 1, Vzz's sign and axis say little.", "The remaining notes are on the crystal's structure and ground state.", "The ground state's band edges weren't searched for again with spin–orbit coupling, so its gap with that may be too wide."]}, "run_times": {"this_property": ["r²SCAN single point with electric field gradients (56 atoms, 54 k-points): 56 s on 16 vCPUs (AMD EPYC).", "r²SCAN single point (56 atoms, 54 k-points): 93 s on 16 vCPUs (AMD EPYC).", "Together these used 40 vCPU-minutes."]}}